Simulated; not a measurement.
{"series": "O replaced by 2 Cl, on bare α-MoO₃(010)", "what_changes": "the coverage", "about": "These values are gathered from the members' own records, and the series may have further members that aren't given here. A pair of members is compared in the methods that have both. The methods disagree on it if two put it in opposite orders, each by more than any stated margin, and it's otherwise too close to tell if one is within that margin. Signs are counted likewise. A percentage is null where the mean size is within the margin. Agreement between methods doesn't show that they're right.", "quantities": [{"quantity": "the mean energy of O(surface) + 2 HCl(g) → 2 Cl(surface) + H₂O(g), in eV", "methods_and_checks": ["r²SCAN+rVV10, on the lowest structures that a search on learned potentials and DFT's relaxations found. A mean or a change counts from the starting surface. RPBE, rev-vdW-DF2 and HSE06 are single points on the r²SCAN+rVV10 structures and lattice, and of those only rev-vdW-DF2 has dispersion. The cell keeps the untreated lattice, so a modified layer can be strained. Energies have no zero-point, thermal or spin–orbit terms, and none is a barrier. These values haven't been checked against measurements."], "members": [{"member": "0.8 per nm², or 1/9 for each (1×1) cell of the unreconstructed face", "note": "Back bonds broken in the cell, besides those of the atoms that were exchanged: 1. Added atoms that lie beneath a neighbour: 0.", "r²SCAN+rVV10": 0.54, "RPBE": 1.06, "rev-vdW-DF2": 0.6, "HSE06": 0.92}, {"member": "1.5 per nm², or 2/9 for each (1×1) cell of the unreconstructed face", "note": "Back bonds broken in the cell, besides those of the atoms that were exchanged: 1. Added atoms that lie beneath a neighbour: 0. Atoms other than H, N, O, S and halogens that lie over 1.2 Å from the starting places that they best match: 1 Mo (up to 2.0 Å).", "r²SCAN+rVV10": 0.28, "RPBE": 0.87, "rev-vdW-DF2": 0.32, "HSE06": 0.65}, {"member": "3.1 per nm², or 4/9 for each (1×1) cell of the unreconstructed face", "note": "Back bonds broken in the cell, besides those of the atoms that were exchanged: 5. Added atoms that lie beneath a neighbour: 0. Atoms other than H, N, O, S and halogens that lie over 1.2 Å from the starting places that they best match: 2 Mo (up to 7.1 Å; 2 lifted by over 1.5 Å, and at most 4.1). New bonds among the surface's own atoms: 1 Mo–O.", "r²SCAN+rVV10": -0.02, "RPBE": 0.03, "rev-vdW-DF2": -0.03, "HSE06": 0.03}, {"member": "5.4 per nm², or 7/9 for each (1×1) cell of the unreconstructed face", "note": "Back bonds broken in the cell, besides those of the atoms that were exchanged: 3. Added atoms that lie beneath a neighbour: 4. Atoms other than H, N, O, S and halogens that lie over 1.2 Å from the starting places that they best match: 3 Mo (up to 5.7 Å; 3 lifted by over 1.5 Å, and at most 4.5).", "r²SCAN+rVV10": -0.2, "RPBE": -0.02, "rev-vdW-DF2": -0.2, "HSE06": -0.07}, {"member": "7.0 per nm², or 1 for each (1×1) cell of the unreconstructed face", "note": "Back bonds broken in the cell, besides those of the atoms that were exchanged: 3. Added atoms that lie beneath a neighbour: 9. Atoms other than H, N, O, S and halogens that lie over 1.2 Å from the starting places that they best match: 9 Mo (up to 3.2 Å; 9 lifted by over 1.5 Å, and at most 2.5). With so many moved, another matching of the atoms could give far fewer broken and new bonds. Part or all of the modified layer has lifted off, as a free sheet or ribbon of Mo₉O₁₈Cl₁₈ a cell, with no bond to the slab and 3.2 Å from its nearest atom, so all the values are for that, over the surface beneath.", "r²SCAN+rVV10": -0.17, "RPBE": -0.05, "rev-vdW-DF2": -0.23, "HSE06": -0.05}], "agreement": {"margin": 0.03, "all methods": {"on_each_member's_sign": {"agree": 3, "disagree": 0, "too_close_to_tell": 2}, "on_each_pair's_order": {"agree": 9, "disagree": 0, "too_close_to_tell": 1}}, "RPBE against r²SCAN+rVV10": {"on_each_member's_sign": {"agree": 3, "disagree": 0, "too_close_to_tell": 2}, "on_each_pair's_order": {"agree": 9, "disagree": 0, "too_close_to_tell": 1}, "mean_difference": 0.292, "mean_absolute_difference_as_percent_of_the_mean_size": 120.7, "mean_absolute_difference_in_changes_between_members_as_percent_of_their_mean_size": 76.7}, "rev-vdW-DF2 against r²SCAN+rVV10": {"on_each_member's_sign": {"agree": 4, "disagree": 0, "too_close_to_tell": 1}, "on_each_pair's_order": {"agree": 9, "disagree": 0, "too_close_to_tell": 1}, "mean_difference": 0.006, "mean_absolute_difference_as_percent_of_the_mean_size": 14.0, "mean_absolute_difference_in_changes_between_members_as_percent_of_their_mean_size": 15.0}, "HSE06 against r²SCAN+rVV10": {"on_each_member's_sign": {"agree": 4, "disagree": 0, "too_close_to_tell": 1}, "on_each_pair's_order": {"agree": 9, "disagree": 0, "too_close_to_tell": 1}, "mean_difference": 0.21, "mean_absolute_difference_as_percent_of_the_mean_size": 86.8, "mean_absolute_difference_in_changes_between_members_as_percent_of_their_mean_size": 47.2}}}, {"quantity": "the rise of the vacuum level over the slab's inside, in eV", "methods_and_checks": ["r²SCAN+rVV10, on the lowest structures that a search on learned potentials and DFT's relaxations found. A mean or a change counts from the starting surface. RPBE, rev-vdW-DF2 and HSE06 are single points on the r²SCAN+rVV10 structures and lattice, and of those only rev-vdW-DF2 has dispersion. The cell keeps the untreated lattice, so a modified layer can be strained. Energies have no zero-point, thermal or spin–orbit terms, and none is a barrier. These values haven't been checked against measurements. A rebuilt layer's shift of levels depends on the structure that its search ended in, which all the methods share. In 76 such layers a second search moved it by a mean 22% (0.24 eV) in r²SCAN+rVV10, and by up to 2 eV, with a change of sign. It moved 78 plain overlayers' shifts by a mean 4%, and seven of those by 0.05 to 0.5 eV."], "members": [{"member": "0.8 per nm², or 1/9 for each (1×1) cell of the unreconstructed face", "r²SCAN+rVV10": -0.2, "RPBE": -0.19, "rev-vdW-DF2": -0.21, "HSE06": -0.2}, {"member": "1.5 per nm², or 2/9 for each (1×1) cell of the unreconstructed face", "r²SCAN+rVV10": -0.43, "RPBE": -0.4, "rev-vdW-DF2": -0.44, "HSE06": -0.43}, {"member": "3.1 per nm², or 4/9 for each (1×1) cell of the unreconstructed face", "r²SCAN+rVV10": -0.71, "RPBE": -0.67, "rev-vdW-DF2": -0.73, "HSE06": -0.7}, {"member": "5.4 per nm², or 7/9 for each (1×1) cell of the unreconstructed face", "r²SCAN+rVV10": -1.15, "RPBE": -1.09, "rev-vdW-DF2": -1.13, "HSE06": -1.16}, {"member": "7.0 per nm², or 1 for each (1×1) cell of the unreconstructed face", "r²SCAN+rVV10": -1.73, "RPBE": -1.63, "rev-vdW-DF2": -1.64, "HSE06": -1.76}], "agreement": {"margin": 0.03, "all methods": {"on_each_member's_sign": {"agree": 5, "disagree": 0}, "on_each_pair's_order": {"agree": 10, "disagree": 0}}, "RPBE against r²SCAN+rVV10": {"on_each_member's_sign": {"agree": 5, "disagree": 0}, "on_each_pair's_order": {"agree": 10, "disagree": 0}, "mean_difference": 0.048, "mean_absolute_difference_as_percent_of_the_mean_size": 5.7, "mean_absolute_difference_in_changes_between_members_as_percent_of_their_mean_size": 5.6}, "rev-vdW-DF2 against r²SCAN+rVV10": {"on_each_member's_sign": {"agree": 5, "disagree": 0}, "on_each_pair's_order": {"agree": 10, "disagree": 0}, "mean_difference": 0.014, "mean_absolute_difference_as_percent_of_the_mean_size": 3.6, "mean_absolute_difference_in_changes_between_members_as_percent_of_their_mean_size": 6.6}, "HSE06 against r²SCAN+rVV10": {"on_each_member's_sign": {"agree": 5, "disagree": 0}, "on_each_pair's_order": {"agree": 10, "disagree": 0}, "mean_difference": -0.006, "mean_absolute_difference_as_percent_of_the_mean_size": 1.2, "mean_absolute_difference_in_changes_between_members_as_percent_of_their_mean_size": 2.4}}}]}